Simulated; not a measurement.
{"formula": "BaPtBi", "space_group": "P-6m2", "property": "relaxed structure and formation energy", "method": {"name": "r²SCAN+rVV10", "program": "dft", "known_error": "On compounds with a large volume per atom in our tests, it missed measured formation enthalpies by 0.06 eV per atom and volumes by 1.7% on average. Its competing phases and elements may have used one too. Put on one zero, their energies agreed within 0.13 meV per atom in nine of ten, but about one magnetic run in fifty ended in another state."}, "notes": ["A learned potential took the relaxation's first steps, and DFT finished it. No distortion of lower symmetry was looked for, except any that an order of spins or orbitals brings, so the crystal may be unstable against one.", "The values with spin–orbit coupling rest on a further run, with no atom moved. All the others leave it out. In our tests on four compounds of Pb, formation energies lay 0.12 eV per atom below measured enthalpies on average without the coupling, and 0.03 below with it.", "The hull is built from a list of measured and predicted phases of these elements, in the same method. Most of those were relaxed by a learned potential and then loosely by DFT, which in a few left the potential's cell as it was.", "In our tests the cohesive energies of 22 transition metals missed by 0.4 eV per atom on average, and a compound carries its elements' errors in proportion.", "Without spin–orbit coupling, which lowers free atoms of Tl, Pb, Bi and Po, the cohesive energy is too high.", "The states at the Fermi level are averaged over about 0.1 eV.", "The formation energy is relative to bcc Ba, fcc Pt and rhombohedral Bi."], "structure": {"cell": {"a": 4.713, "c": 4.791}, "sites": [["Ba", "1a", 0, 0, 0], ["Pt", "1d", "1/3", "2/3", 0.5], ["Bi", "1f", "2/3", "1/3", 0.5]], "relaxed_in": "r²SCAN+rVV10", "before_relaxation": {"source": "a calculated one, made by putting other elements into a structure from the Materials Project or the Crystallography Open Database and relaxing it with the learned potential PET-OMat", "space_group": "P-6m2", "cell": {"a": 4.771, "c": 4.921}, "sites": [["Ba", "1a", 0, 0, 0], ["Pt", "1d", "1/3", "2/3", 0.5], ["Bi", "1f", "2/3", "1/3", 0.5]]}}, "values": {"formation_energy_eV_per_atom": -0.864, "energy_above_hull_meV_per_atom": 10, "cohesive_energy_eV_per_atom": 4.5, "band_gap_eV": 0.0, "states_at_fermi_level_per_eV_per_atom": 0.65, "unenhanced_sommerfeld_coefficient_mJ_per_K2_per_mol_of_atoms": 1.53, "density_g_per_cm3": 9.75, "volume_Å3_per_atom": 30.72, "magnetic_order": "none", "formation_energy_with_spin_orbit_eV_per_atom": -0.813, "band_gap_with_spin_orbit_eV": 0.0, "states_at_fermi_level_with_spin_orbit_per_eV_per_atom": 0.6, "dimensions_of_bonding": 3, "is_polar": false, "nearest_neighbours_Å": {"Pt–Bi": 2.72, "Ba–Pt": 3.63}, "neighbours": {"Ba": "6 Pt at 3.63 Å and 6 Bi at 3.63 Å", "Pt": "3 Bi at 2.72 Å and 6 Ba at 3.63 Å", "Bi": "3 Pt at 2.72 Å and 6 Ba at 3.63 Å"}, "lowest_mixture_of_other_formulas": [{"formula": "BaPt2Bi2", "space_group": "P2_1/m", "share_of_atoms": 0.5, "formation_energy_eV_per_atom": -0.691, "structure_is_by_analogy": true}, {"formula": "Ba5Bi4", "space_group": "Cmce", "share_of_atoms": 0.3, "formation_energy_eV_per_atom": -1.187, "structure_is_by_analogy": true}, {"formula": "BaPt2", "space_group": "Fd-3m", "share_of_atoms": 0.2, "formation_energy_eV_per_atom": -0.863, "structure_is_from": "the Materials Project"}], "energy_above_that_mixture_meV_per_atom": 10}, "notes_on_the_results": {"notes": ["Another structure of this formula, one from Alexandria in space group C2/m, lies 6 meV per atom above the crystal.", "The relaxed crystal is itself among the listed phases, one built by analogy with a form of BaPtSb.", "No lower state came from starting with parallel or opposed spins."]}, "run_times": {"relaxation_and_ground_state": ["r²SCAN+rVV10 single point, 8 runs: from 9 s (3 atoms, 5×5×5 k-mesh, spin-polarised) to 31 s (6 atoms, 256 k-points, spin-polarised, light settings) on 4 vCPUs (AMD EPYC), summing to 2.2 min.", "r²SCAN+rVV10 relaxation (3 atoms, 8×8×8 k-mesh, 5 steps): 22 s on 4 vCPUs (AMD EPYC).", "r²SCAN+rVV10 relaxation (3 atoms, 14×14×14 k-mesh, 5 steps): 15 s on 16 vCPUs (AMD EPYC).", "r²SCAN+rVV10 single point with band energies (3 atoms, 648 k-points, bands at 200 k-points): 21 s on 4 vCPUs (AMD EPYC).", "r²SCAN+rVV10 single point with density of states (3 atoms, 12×12×12 k-mesh): 23 s on 4 vCPUs (Intel Xeon).", "r²SCAN+rVV10+SOC single point with density of states (3 atoms, 12×12×12 k-mesh): 15 s on 16 vCPUs (AMD EPYC).", "Together these used 21 vCPU-minutes."]}}